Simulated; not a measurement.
{"formula": "Y2Ir2Ag", "space_group": "Immm", "property": "optical response and colour of a metal", "method": {"name": "r²SCAN", "program": "dft", "known_error": "In our tests on 21 metals, its reflectance near 633 nm missed the measured one by 4 percentage points in the median, but by 19 to 28 in copper, TiN and AuAl₂, and in an earlier test by 38 in VN."}, "notes": ["The spectrum is that of independent particles, without local fields or spin–orbit coupling. The free electrons' damping isn't calculated, but taken as 0.1 eV. The transitions between bands are smeared by 0.1 eV, and their lifetimes, which would smooth peaks and dips, are left out.", "A reflectance is a flat surface's at normal incidence, and the colour is that of its mirror reflection in daylight. They and ε are means over polarisations. The film is free-standing and has that mean ε, and the sunlight is AM1.5G. The sphere is far smaller than the wavelength, and a value for a range is a mean over photon energy. The dip is the lowest clear local minimum from 390 to 750 nm, and its place is only rough.", "r²SCAN puts the filled d bands of Ag too high, so any transitions from them begin too low, in a true metal by some tenths of an eV.", "The lowest plasmon is taken as the first energy at which ε₁ rises through zero with an ε₂ under 2, or under 5 if that zero is sharp. The strongest peak of energy loss can lie far higher. Over 8 eV ε₁ often grazes zero, so the plasmon can be many eV wide, and another zero could have counted. Its energy hasn't been tested against measurement."], "structure": {"cell": {"a": 4.428, "b": 5.823, "c": 8.043}, "sites": [["Y", "4i", 0, 0, 0.2902], ["Ir", "4g", 0, 0.286, 0], ["Ag", "2b", 0, 0.5, 0.5]], "relaxed_in": "r²SCAN", "starting_structure": "a calculated one from the Alexandria database"}, "values": {"unscreened_plasma_energy_of_free_electrons_eV": 4.11, "least_unscreened_plasma_energy_over_polarisations_eV": 3.73, "polarisation_of_plasmon_and_onset": "along b", "lowest_plasmon_eV": 12.79, "interband_onset_eV": null, "reflectance_percent": {"450 nm": 43, "550 nm": 48, "633 nm": 51, "650 nm": 52}, "permittivity_at_633_nm": {"ε1": 0.0, "ε2": 17}, "dip_in_reflectance": {"wavelength_nm": 450, "reflectance_percent": 43}, "interband_ε2": {"0.5 eV": 42, "0.75 eV": 29, "1 eV": 21, "1.25 eV": 24, "1.5 eV": 19, "2 eV": 16, "3 eV": 17, "5 eV": 7.0}, "plasmonic_quality_−ε1/ε2_at_633_nm": 0.0, "colour_CIELAB": {"L*": 75, "a*": 1, "b*": 4, "C*": 4}, "sunlight_absorbed_by_an_opaque_piece_percent": 47, "daylight_through_a_10_nm_film_percent": 30, "width_of_hyperbolic_range_eV": 0.0, "absorption_of_a_small_sphere_in_water_um2_per_um3": {"400 to 700 nm": 14, "700 to 1350 nm": 6.2}, "mean_interband_ε2_from_800_to_2500_nm": 26}, "ground_state": {"method": "r²SCAN", "program": "dft", "energy_above_hull_meV_per_atom": 26, "magnetic_order": "none"}, "notes_on_the_results": {"notes": ["The free electrons' plasma energy is 4.11 eV (3.7 along a, 4.7 along b and 3.8 along c). The plasmon is given for light polarised along b, where the crystal conducts best. That polarisation's ε₁ first rises through zero at 1.45 eV, but with an ε₂ of 19 that is too damped to count as a plasmon. The lowest zero that is sharp, or has little loss, is the plasmon at 12.79 eV.", "Up to 8 eV, the mean ε₂ of the transitions between bands has a local peak of 17 at 3.0 eV. For light polarised along b, the ε₂ of the transitions between bands is already over 1 at 0.3 eV, the lowest energy that is looked at, so no onset is given. A clear window, in which it stays under 1 just above the plasmon, is looked for only where the plasmon lies under 5 eV.", "At 633 nm, by axis, ε is 0.59 + 20i along a, −5.7 + 20i along b and 5.1 + 12i along c. Depending on the polarisation, it reflects 53% along a, 60% along b and 39% along c, a contrast of 21 points.", "The absorption of a small sphere of it in water has no strong, clear peak between 0.5 and 5 eV, but rises to 78 μm² per μm³ by 5 eV. The sphere's plasmon needs ε₁ near −3.5 and a small ε₂.", "From 3.02 eV to 3.83 eV, ε₁ is negative for one polarisation and positive for another, and that is the widest of several such stretches. But to count as hyperbolic it has to be larger in size than ε₂ in both, and no such range is 0.05 eV wide. Within that stretch it comes nearest at 3.32 eV, where ε is −4.1 + 12i along a, 1.7 + 17i along b and 4.2 + 16i along c."]}, "run_times": {"this_property": ["r²SCAN single point with independent-particle optics (5 atoms, 600 k-points, 90 bands, k·p interpolation between the k-points): 75 s on 4 vCPUs (AMD EPYC)."]}}